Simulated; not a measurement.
{"formula": "SrB6", "space_group": "Pm-3m", "property": "relaxed structure and ground state", "method": {"name": "rev-vdW-DF2", "program": "VASP 6.6.1", "in_general": "The crystal is relaxed with density functional theory in VASP, a plane-wave PAW code, using rev-vdW-DF2, a nonlocal van der Waals functional, with spin. DFT starts from a learned potential's guess (PET-MAD or PET-OMat) where that lies near the starting structure, and from the starting structure too where the guess goes far. A few collinear magnetic orders are tried wherever a moment survives, and the relaxation keeps the starting symmetry unless such an order lowers it. All this is at 0 K, for perfectly ordered crystals, without zero-point energy, spin–orbit coupling or a Hubbard U. VASP gives the energies, forces and stresses, and our own optimiser moves the atoms and the cell, with the stress corrected for the finite cutoff."}, "structure": {"cell": {"a": 4.182}, "sites": [["Sr", "1a", 0, 0, 0], ["B", "6f", 0.2024, 0.5, 0.5]], "relaxed_in": "rev-vdW-DF2", "starting_structure": "a measured one from the Crystallography Open Database", "before_relaxation": {"space_group": "Pm-3m", "cell": {"a": 4.19}, "sites": [["Sr", "1a", 0, 0, 0], ["B", "6f", 0.207, 0.5, 0.5]]}}, "values": {"volume_Å3_per_atom": 10.45, "density_g_per_cm3": 3.46, "formation_energy_eV_per_atom": -0.471, "band_gap_eV": 0.0, "magnetic_order": "none"}, "measured": ["Measured at an unlisted temperature: a = 4.190 Å (Wyckoff, The Structure of Crystals, supplement to the second edition, 1935; COD 5910016). Cells that old were often given in kX units, and so may be 0.2% too short. The relaxed volume is 0.6% smaller. In the measured cell, the relaxed fractional coordinates put every atom within 0.02 Å of its measured place."], "notes_on_the_results": {"notes": ["Relaxed SrB₆: space group Pm-3m, 7 atoms in the primitive cell, 10.45 Å³ per atom, 3.46 g/cm³", "Neighbours: Sr has 24 B at 3.08 Å. B has 5 B (1 at 1.69 and 4 at 1.76 Å) and 4 Sr at 3.08 Å.", "Formation energy: −0.471 eV per atom, from fcc Sr (space group Fm-3m) and α-rhombohedral B (space group R-3m).", "Magnetism: no moments survive from a start with parallel spins.", "Band gap (rev-vdW-DF2): none, as the valence and conduction bands overlap, by at least 0.04 eV. The density of states at the Fermi level, averaged over about 0.1 eV, is 0.03 per eV per atom."]}, "run_times": {"this_calculation": ["The learned potential PET-MAD, first guess at the structure, which DFT may not use (7 atoms): 11 s on 4 vCPUs (Intel Xeon).", "VASP, rev-vdW-DF2 single point, 2 runs (7 atoms): 20 s (54 k-points, spin-polarised, light settings) and 59 s (256 k-points) on 16 vCPUs (Intel Xeon).", "The learned potential PET-OMat, finite-difference Hessian to precondition DFT's relaxation, 2 runs (7 atoms): 9 to 10 s each on 4 vCPUs (Intel Xeon).", "VASP, rev-vdW-DF2 relaxation, 2 runs (7 atoms, 3 steps): 29 s (128 k-points) and 37 s (256 k-points) on 16 vCPUs.", "VASP, rev-vdW-DF2 single point with band energies (7 atoms, 256 k-points, bands at 319 k-points): 54 s on 16 vCPUs (AMD EPYC).", "Together these used 55 vCPU-minutes."]}}